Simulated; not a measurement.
{"title": "The residual resistivity of TiSi2 (C54) with vacancies on sites of Si, 2.9 for each 100 of all its sites, which is 4% of its Si sites", "composition, at.%": {"Ti": 34.3, "Si": 65.7}, "the perfect crystal": "TiSi2 (C54), Fddd (70)", "series": ["The residual resistivity of TiSi2 (C54) with vacancies on sites of Si", "The residual resistivity of TiSi2 (C54) with defects, about 3 for each 100 of all the crystal's sites", "The residual resistivity of silicides with vacancies on sites of Si, about 3 for each 100 of all the crystal's sites"], "method": "The Kubo–Greenwood formula, summed by our own script on the levels and velocities of plane-wave PAW DFT in VASP 6.6.1, in r²SCAN, PBEsol and LDA, all on structures that PBEsol relaxed at 400 eV on 2×2×2 k-points. Each method has one self-consistent run on each cell, on 8 other inequivalent k-points, at 400 eV, with a Gaussian smearing of 0.1 eV and the PBE PAW datasets Si and Ti_pv. The runs have no spin, and no moments were tried. A periodic cell conducts perfectly by itself, so each one's conductivity, as a mean over directions, was summed with an added scattering rate η of 0.1 to 0.5 eV (a Lorentzian's half width), and fitted to 1/(ρ + aη) + cη. The result is the cells' mean ρ, and the extrapolation is our own. The atoms are at rest, so it leaves out phonons, as well as grain boundaries, surfaces, spin–orbit coupling and localisation beyond the cell.", "structures found by": "Three supercells of different shapes each had 70 Ti and 140 Si sites. In each, 6 random Si atoms were taken out. Each cell was shaken and relaxed on the learned potential PET-MAD, and PBEsol then relaxed its atoms and its cell. The disorder is frozen in, and wasn't annealed. We didn't calculate whether the crystal would hold so much, or would hold it in this form, so a real film may instead have other defects, clusters or a second phase.", "our tests": "We compared about 680 of our results with about 3 defects for each 100 sites, in PBEsol, with the dilute limit by another method and program, which they needn't match exactly. In hosts with ample carriers, about 530 defects with no spin gave a median of 0.99 times that limit, with four fifths between 0.78 and 1.22 times, and all between 0.3 and 2.5. Another 70 weak scatterers, whose limit is under 5 µΩ·cm, gave 0.8 to 2.3 times, and 34 that were run with spin 0.2 to 1.9. In semimetals and other hosts with few carriers, 46 gave 0.1 to 3.3 times. That leaves out the cases that we call unresolved and ten whose guests lay in another place, and no larger amount was compared. The functionals share these errors, so their spread is no bound on them.", "lab check": "This method narrowly passed its lab check on crystals. r²SCAN (or PBEsol, for three with moments) was off by a factor of 1.32 on average, where our limit for passing is 1.35, against the measured residual resistivities of 21 crystals with 2 to 26% of vacancies or solutes. It gave 0.6 to 1.3 times the measured value, but 3.5 times for one nitride whose perfect crystal is unstable. It put in the right order all ten pairs that differ only in amount, and whose measured values differ by over 20%. None had interstitials or exchanged atoms, and none was of NiAl, TiN, Ru, Mo, Rh or Ir.", "results": {"r²SCAN": {"the residual resistivity, in µΩ·cm": 65.3, "the same from each cell alone, µΩ·cm": [50.6, 77.1, 68.3], "the same from η of 0.2 to 0.6 eV, µΩ·cm": 67.3, "the same for the perfect crystal, which should give zero, µΩ·cm": 1.1, "states at the Fermi level, per eV and atom": 0.41, "the perfect crystal's states there": 0.36}, "PBEsol": {"the residual resistivity, in µΩ·cm": 64.4, "the same from each cell alone, µΩ·cm": [50.5, 74.7, 67.9], "the same from η of 0.2 to 0.6 eV, µΩ·cm": 66.6, "the same for the perfect crystal, which should give zero, µΩ·cm": 1.4, "states at the Fermi level, per eV and atom": 0.46, "the perfect crystal's states there": 0.39}, "LDA": {"the residual resistivity, in µΩ·cm": 64.8, "the same from each cell alone, µΩ·cm": [50.9, 75.1, 68.5], "the same from η of 0.2 to 0.6 eV, µΩ·cm": 67.1, "the same for the perfect crystal, which should give zero, µΩ·cm": 1.4, "states at the Fermi level, per eV and atom": 0.46, "the perfect crystal's states there": 0.4}}, "the methods' range, as % of their mean": 1, "the resistivity over the number of defects for each 100 of all the sites, µΩ·cm": {"r²SCAN": 23, "PBEsol": 23, "LDA": 23}, "each element's rough share of the states at the Fermi level within the atoms' spheres, in r²SCAN, %": {"Ti": 83, "Si": 17}, "the relaxed cells, in PBEsol": {"density, g/cm³": 4.09, "the perfect crystal's density, g/cm³": 4.18, "swelling over the perfect crystal with as many sites, % by volume (unsure by 0.5 points or more)": -0.1, "the largest principal strain of any cell against the perfect crystal, at equal volumes, % (unsure by up to 2 points)": 0.3, "rms move of the atoms from their sites, Å": 0.04, "shortest and typical distance from an atom of the first element to the nearest of the second, Å": {"Ti–Ti": [3.08, 3.16], "Ti–Si": [2.5, 2.53], "Si–Si": [2.42, 2.51]}}, "the first cell": {"vectors, Å": [[-4.756, -12.223, 4.251], [4.761, 4.075, 12.76], [-11.911, 8.158, 4.254]], "atoms, Å": [["Si", -3.57, -8.97, 6.37], ["Si", -14.22, -2.7, 12.8], ["Si", -2.38, -5.4, 8.5], ["Si", -3.55, -3.35, 6.38], ["Si", -3.58, -0.72, 6.39], ["Si", -2.35, -2.7, 8.53], ["Si", -2.4, 2.74, 8.51], ["Si", -1.23, 0.66, 6.33], ["Si", -1.21, 3.36, 6.37], ["Si", -0.03, 1.29, 8.51], ["Si", -4.76, -5.42, 12.75], ["Si", -3.58, -7.45, 10.62], ["Si", -3.57, -4.77, 10.62], ["Si", -2.37, -6.85, 12.74], ["Si", -2.36, -1.32, 12.76], ["Si", -1.19, -3.27, 10.63], ["Si", -0.02, -2.7, 12.74], ["Si", 0.0, 2.76, 12.76], ["Si", 1.12, 0.65, 10.6], ["Si", 1.2, 3.36, 10.62], ["Si", 2.36, 1.34, 12.74], ["Si", -2.38, -5.4, 16.98], ["Si", -1.17, -7.44, 14.88], ["Si", -1.2, -4.79, 14.88], ["Si", -4.76, -10.89, 4.25], ["Si", -4.75, -5.4, 4.26], ["Si", 1.19, -3.37, 14.87], ["Si", 1.19, -0.69, 14.89], ["Si", -2.38, -6.83, 4.25], ["Si", -1.21, -3.31, 2.14], ["Si", -1.09, -0.64, 2.04], ["Si", -11.96, 5.47, 8.49], ["Si", -4.75, -9.51, 8.49], ["Si", -5.96, 0.7, 6.39], ["Si", -5.95, 3.37, 6.38], ["Si", -4.75, 1.34, 8.52], ["Si", -9.53, -5.4, 12.76], ["Si", -3.58, 4.77, 6.39], ["Si", -8.33, -4.79, 10.63], ["Si", -2.39, 5.41, 8.51], ["Si", -7.15, -1.33, 12.76], ["Si", -5.96, -3.38, 10.63], ["Si", -5.96, -0.69, 10.64], ["Si", -4.77, -2.73, 12.76], ["Si", -4.76, 2.74, 12.76], ["Si", -3.51, 0.67, 10.66], ["Si", -3.58, 3.38, 10.64], ["Si", -2.36, 1.3, 12.76], ["Si", -2.38, 6.81, 12.76], ["Si", -1.19, 4.78, 10.64], ["Si", -5.94, -4.78, 14.89], ["Si", 0.01, 5.44, 12.78], ["Si", -4.75, -1.33, 17.01], ["Si", -3.57, -3.38, 14.87], ["Si", -3.55, -0.71, 14.88], ["Si", -2.39, -2.77, 17.03], ["Si", -7.15, -1.34, 4.26], ["Si", -1.16, 0.71, 14.91], ["Si", -1.2, 3.37, 14.89], ["Si", -4.69, -2.69, 4.28], ["Si", -4.77, 2.75, 4.26], ["Si", -3.57, 0.76, 2.13], ["Si", -2.42, 1.28, 4.24], ["Si", -7.14, -5.42, 8.5], ["Si", -6.0, -7.48, 6.37], ["Si", -5.94, -4.78, 6.38], ["Si", -4.78, -6.83, 8.5], ["Si", -4.76, -1.32, 8.5], ["Si", -8.33, 4.8, 6.39], ["Si", -13.13, -4.73, 10.64], ["Si", -7.15, 5.41, 8.51], ["Si", -11.91, -1.36, 12.77], ["Si", -10.7, -3.37, 10.63], ["Si", -10.7, -0.69, 10.64], ["Si", -9.52, -2.73, 12.76], ["Si", -9.53, 2.75, 12.76], ["Si", -8.34, 0.72, 10.64], ["Si", -8.34, 3.4, 10.63], ["Si", -7.15, 1.35, 12.76], ["Si", -7.15, 6.87, 12.78], ["Si", -5.96, 4.81, 10.64], ["Si", -6.0, 7.5, 10.66], ["Si", -4.77, 5.41, 12.76], ["Si", -9.57, -1.39, 17.02], ["Si", -8.32, -3.36, 14.9], ["Si", -8.35, -0.69, 14.9], ["Si", -7.12, -2.74, 17.03], ["Si", -7.15, 2.74, 17.01], ["Si", -5.96, 0.7, 14.89], ["Si", -5.95, 3.38, 14.88], ["Si", -4.76, 1.34, 17.01], ["Si", -9.54, 2.75, 4.26], ["Si", -3.59, 4.76, 14.89], ["Si", -3.58, 7.46, 14.89], ["Si", -7.16, 1.35, 4.26], ["Si", -11.91, -5.41, 8.51], ["Si", -10.64, -7.5, 6.4], ["Si", -10.71, -4.79, 6.38], ["Si", -9.51, -6.84, 8.5], ["Si", -9.53, -1.34, 8.5], ["Si", -8.33, -3.36, 6.38], ["Si", -8.34, -0.69, 6.38], ["Si", -7.15, -2.73, 8.51], ["Si", -7.14, 2.75, 8.52], ["Si", -13.1, 0.7, 10.63], ["Si", -1.19, -4.78, 6.39], ["Si", -11.91, 1.34, 12.76], ["Si", 0.01, -1.32, 8.48], ["Si", -10.73, 4.81, 10.63], ["Si", -10.68, 7.5, 10.63], ["Si", -9.52, 5.43, 12.75], ["Si", 2.42, 2.7, 8.49], ["Si", -13.1, -0.76, 14.85], ["Si", -0.01, -5.4, 12.75], ["Si", -10.72, 0.71, 14.88], ["Si", -10.72, 3.39, 14.89], ["Si", -9.54, 1.33, 17.0], ["Si", -9.52, 6.84, 17.01], ["Si", -8.33, 4.79, 14.89], ["Si", -8.31, 7.5, 14.88], ["Si", -7.15, 5.43, 17.02], ["Si", -7.13, 10.92, 17.01], ["Si", -5.98, 8.88, 14.89], ["Si", -10.72, -0.72, 19.11], ["Si", -9.54, 5.41, 4.25], ["Si", -14.3, -1.36, 8.51], ["Si", -8.34, 0.7, 19.13], ["Si", -13.1, -0.69, 6.38], ["Si", -11.9, -2.74, 8.49], ["Si", -11.91, 2.76, 8.52], ["Si", -10.72, 0.71, 6.39], ["Si", -10.72, 3.38, 6.4], ["Si", -9.53, 1.35, 8.52], ["Si", -9.52, 6.89, 8.5], ["Ti", -1.19, -6.11, 10.63], ["Ti", -2.38, -8.16, 8.49], ["Ti", -1.19, 2.05, 10.64], ["Ti", -2.37, -0.02, 8.53], ["Ti", -3.57, -6.12, 14.85], ["Ti", 0.0, 4.06, 8.5], ["Ti", -1.19, -2.05, 14.9], ["Ti", -2.38, -4.07, 12.74], ["Ti", -3.54, -1.97, 2.14], ["Ti", -0.01, -0.01, 12.76], ["Ti", -5.98, -10.17, 6.37], ["Ti", 2.37, 4.08, 12.74], ["Ti", -3.58, -6.15, 6.38], ["Ti", -4.75, -8.15, 4.25], ["Ti", -1.19, -2.01, 6.35], ["Ti", -2.37, -4.07, 4.26], ["Ti", 1.16, 2.03, 6.38], ["Ti", 0.05, 0.03, 4.23], ["Ti", -3.59, 6.13, 10.64], ["Ti", -4.77, 4.09, 8.52], ["Ti", -5.95, -2.04, 14.89], ["Ti", -7.14, -4.07, 12.76], ["Ti", -3.57, 2.03, 14.88], ["Ti", -4.77, 0.01, 12.77], ["Ti", -1.21, 6.11, 14.89], ["Ti", -2.38, 4.08, 12.76], ["Ti", -8.33, -6.11, 6.38], ["Ti", -4.74, -4.09, 17.02], ["Ti", -5.96, -2.04, 6.38], ["Ti", -7.13, -4.06, 4.26], ["Ti", -3.58, 2.02, 6.39], ["Ti", -4.79, 0.01, 4.25], ["Ti", -5.96, -6.12, 10.62], ["Ti", -7.16, -8.2, 8.49], ["Ti", -3.6, -2.04, 10.64], ["Ti", -4.76, -4.06, 8.5], ["Ti", -10.72, -2.07, 14.89], ["Ti", -11.89, -4.06, 12.76], ["Ti", -8.34, 2.04, 14.88], ["Ti", -9.53, 0.01, 12.77], ["Ti", -5.95, 6.13, 14.89], ["Ti", -7.15, 4.1, 12.76], ["Ti", -8.32, -2.04, 19.15], ["Ti", -4.76, 8.16, 12.77], ["Ti", -10.72, -2.03, 6.37], ["Ti", -7.15, 0.0, 17.01], ["Ti", -8.34, 2.05, 6.39], ["Ti", -4.77, 4.08, 17.02], ["Ti", -5.96, 6.12, 6.38], ["Ti", -7.15, 4.08, 4.26], ["Ti", -8.33, -2.03, 10.63], ["Ti", -9.52, -4.07, 8.5], ["Ti", -5.95, 2.04, 10.64], ["Ti", -7.15, 0.01, 8.52], ["Ti", 1.22, -2.03, 10.63], ["Ti", 0.0, -4.06, 8.51], ["Ti", -8.33, 10.18, 14.88], ["Ti", -9.49, 8.21, 12.75], ["Ti", -10.72, 2.05, 19.12], ["Ti", -11.91, -0.03, 16.99], ["Ti", -13.1, 2.05, 6.39], ["Ti", -9.53, 4.09, 17.01], ["Ti", -10.7, 6.12, 6.39], ["Ti", -7.15, 8.17, 17.05], ["Ti", -13.07, -2.03, 10.61], ["Ti", -14.3, -4.05, 8.5], ["Ti", -10.72, 2.05, 10.64], ["Ti", -11.91, 0.0, 8.51], ["Ti", -8.33, 6.17, 10.63], ["Ti", -9.54, 4.09, 8.51]]}, "run_times": ["relaxations with the learned potential PET-MAD, and not DFT, 4 runs (204 to 210 atoms): 30 to 38 s each on 4 vCPUs (AMD EPYC, Intel Xeon).", "PBEsol relaxation, in VASP, 5 runs (204 to 210 atoms): 601 to 4,384 s each on 32 vCPUs (AMD EPYC, Intel Xeon).", "r²SCAN single point with optical matrix elements, in VASP, 6 runs (204 to 210 atoms): 2,537 to 4,050 s each on 32 vCPUs (AMD EPYC, Intel Xeon).", "PBEsol single point with optical matrix elements, in VASP, 6 runs (204 to 210 atoms): 1,251 to 2,320 s each on 32 vCPUs (AMD EPYC).", "LDA single point with optical matrix elements, in VASP, 6 runs (204 to 210 atoms): 875 to 2,060 s each on 32 vCPUs (AMD EPYC, Intel Xeon)."]}